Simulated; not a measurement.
{"property": "binding of a point defect to a dislocation", "host": "InP", "host_structure": "zinc-blende", "dislocation": "90° Shockley partial", "burgers_vector": "1/6⟨112⟩, 2.41 Å long", "line": "⟨110⟩", "glide_plane": "{111}", "core": "In core", "form": "glide set, with the double-period reconstruction", "defect": "Sb in place of P", "series": ["Substitutes for P, and its vacancy, at the 90° Shockley partial (In core; double period) in InP, by defect", "Sb in place of P at the dislocations of InP, by dislocation"], "definition": "The defect's energy in the perfect crystal less that at its best place found at the core, each over the same cell without it, so that a positive value means attraction. The defect is defined by the atoms added and removed, and may take any shape. The main value has the Fermi level 64% of the way up each method's own gap, which is about as near to the middle as the clean cores stay neutral in HSE06, and on each side the charge that HSE06 makes stable there, among those found. The cores' own bands keep their filling.", "cell": "A periodic cell of 576 atoms, 16.7 Å long along the line, has two straight dislocations of opposite sign, joined by a ribbon of intrinsic stacking fault. Each lies 20 Å from the nearest other, and the cell was strained to cancel its mean stress, except along the line. The two cores are chemically unlike, and can carry opposite charges, which shifts each one's electrostatic potential. One dislocation takes the defect.", "method": "Plane-wave PAW DFT in our DFT code, at 0 K, with no vibrations or spin–orbit coupling. Every run has a cutoff of 330 eV (the middle of its fade, and below the program's default for many elements) and Gaussian smearing of 0.01 eV. r²SCAN relaxed the structures, at its own lattice. The values in HSE06 and a dielectric-dependent r²SCAN hybrid (10.3% exact exchange, which is 1/ε∞ in r²SCAN) are single points on those. Each supercell's energy follows our DFT code's search for lower electronic states, magnetic ones included. The reference is a perfect supercell of 576 atoms with the same length along the line. Forces are under 0.02 eV/Å, at the k-point (¼, ¼, ¼). Charged cells have Kumagai and Oba's correction, with r²SCAN's static permittivity (a mean of 12.7), and the two cells are aligned by the potential at the atoms farthest from the cores. A charge counts only where our own test finds its carriers bound to the defect, and not spread through the cell or along a core. A carrier that only a hybrid's own relaxation would trap is missed.", "search": "At the core the learned potential PET-MAD made 66 relaxations, from unlike sites and from random leaps. At each charge of the main search another learned potential relaxed 46 starts. DFT relaxed 24 structures: the lowest of those and some sites picked for their strain or bonding, and at other charges its own lowest and some with a bond opened. The perfect crystal was searched likewise, with 3 in DFT.", "known_errors": "This kind of calculation missed its small check against measurements. In Si, r²SCAN binds neutral O 44% and neutral B 90% more strongly than measured, and neutral Au 53% more weakly, though measurements average over sites. A weaker check of sites, mostly against images of nitride alloys, passed with 9 of 10: in eight cases in GaN, AlN and diamond (four from one experiment) r²SCAN puts the solute on the observed side of the core, as its size alone would, and in GaN it picks the dislocation that gathers more Al, but not the one that gathers more Mg. Binding energies in other hosts, and the charge levels, are unchecked. In 15 repeats, a cell with 1.8 times the atoms changed r²SCAN's binding by 0.025 eV (3%) on average, and by up to 0.08 eV (20%) for a charged dopant in GaAs. In 5, a longer line changed it by 0.016 eV (1%) on average. In 29 random cases, two searches from different seeds, one twice as wide and neither with exchanges of atoms, gave main values within 0.05 eV in 25. For a vacancy and an interstitial in SiC they differed by 0.6 and 0.7 eV (19 and 66%). In 6 cases the energy at some charge differed by over 0.1 eV, so the other charges and the levels are less sure. On 67 bindings in 14 semiconductors, r²SCAN in VASP differed by 0.024 eV (2%) on average, and at most by 0.18 eV (43%), for Cu in InP. That leaves out five in which VASP ended in another spin state, and those in which it gave no value. In 58 tests of r²SCAN, PBEsol and RPBE on small cells, these settings gave forces within 0.5% of those at 600 eV with the default cores.", "doubts": ["A charged defect's binding here includes the electrostatic potential of a charged line, which depends on the distance to the other core, and in a real crystal on its screening.", "Some of these results are doubtful; see the notes after them."], "charge": {"at_the_core": 2, "in_the_perfect_crystal": 0}, "binding_energy_eV": {"r²SCAN": 0.56, "HSE06": 0.64, "dielectric-dependent r²SCAN hybrid": 0.44}, "agreement": "All find attraction. They span 0.20 eV, or 37% of their mean size.", "by_charge": {"+2": {"r²SCAN at the core": "5 In at 2.80–3.34 Å, 0.0 μB", "r²SCAN in the perfect crystal": "leaves holes in a band"}, "+1": {"r²SCAN at the core": "4 In at 2.80–2.86 Å, 1.0 μB", "r²SCAN in the perfect crystal": "not calculated"}, "0": {"r²SCAN at the core": "4 In at 2.80–2.87 Å, 0.0 μB", "r²SCAN in the perfect crystal": "4 In at 2.75 Å, 0.0 μB", "binding_eV": {"r²SCAN": 0.55, "HSE06": 0.56}}, "−2": {"r²SCAN at the core": "leaves electrons in a band", "r²SCAN in the perfect crystal": "leaves electrons in a band"}}, "charge_levels": {"about": "Transitions between the charges that count, in eV above the perfect crystal's valence edge, so with no shallow, hydrogen-like ones. HSE06 has only the charges that r²SCAN makes stable, or nearly so, in or near its gap, at the core or in the crystal. The core's are given only within the window in which the clean core stays neutral, as judged by the clean array's bands and by opening a bond to trap two carriers.", "r²SCAN": {"crystal's_gap": 1.03, "in_the_perfect_crystal": "none found", "window": [0.54, 1.03], "at_the_core": {"+2/0": 0.66}, "binding_eV_with_the_Fermi_level_at_the_window's_ends": [0.8, 0.55]}, "HSE06": {"crystal's_gap": 1.36, "in_the_perfect_crystal": "none found", "window": [0.82, 1.35], "at_the_core": {"+2/0": 0.91}, "binding_eV_with_the_Fermi_level_at_the_window's_ends": [0.74, 0.56]}}, "by_place": {"about": "r²SCAN's binding at each unlike place that it relaxed, with the charge 0 there and in the perfect crystal. It leaves out 2 where the defect didn't hold that charge or the other dislocation changed, which may be lower.", "columns": ["x from the core's middle (Å)", "y", "the clean site's volume (% over the crystal's)", "nearest atoms", "binding (eV)"], "rows": [[-2.6, -3.2, 7.4, "4 In at 2.80–2.87 Å", 0.55], [1.0, -3.3, 4.0, "4 In at 2.77–2.84 Å", 0.39], [0.5, 0.0, 0.6, "4 In at 2.74–2.82 Å", 0.05], [-11.2, -10.3, 0.1, "4 In at 2.75–2.76 Å", 0.01, "between the dislocations"], [-4.8, 0.0, -2.9, "4 In at 2.72–2.79 Å", -0.15]]}, "structures_in_r²SCAN": {"about": "Of the main states. Atoms are given in Å from the guest, with z along the line, and at the core y normal to {111}. The crystal's nearest neighbours are 2.56 Å apart. A Löwdin charge depends on its basis, and suits only a comparison of the two places.", "clean_core": {"period_ang": 8.35, "in_8.35_ang_of_line": {"rings_of_3_4_5_or_7_atoms": {"5": 4, "7": 8}, "atoms_without_their_four_usual_neighbours": {"In bonded to 1 In and 3 P": 4}}, "shortest_and_longest_bonds_ang": {"In–P": [2.5, 2.69], "In–In": [2.79, 2.79]}, "least_and_greatest_bond_angle_deg": [94, 139]}, "at_the_core": {"ang_from_the_core's_middle": 0.3, "side": "level with its middle", "clean_site's_Voronoi_volume_percent_over_the_crystal's": 0.6, "clean_site's_neighbours": {"In": 4}, "electron's_potential_energy_at_the_clean_site_over_the_far_atoms'_eV": 0.45, "nearest_atoms": "5 In at 2.80–3.34 Å", "ang_off_its_site": 0.93, "host_atoms_that_moved_over_0.3_bonds": 2, "Lowdin_charge_e": -0.03, "moment_added_to_the_cell_muB": 0.0, "charge_correction_eV": 0.22, "atoms": ["Sb 0.00 0.00 0.00", "In -0.04 -2.80 0.01", "In 0.58 0.88 2.78", "In 0.58 0.88 -2.79", "In -2.94 0.71 0.00", "In 3.25 0.76 0.00", "P -0.02 3.30 2.16", "P -0.02 3.30 -2.16", "In -1.12 4.08 0.00", "P 1.22 -3.52 -2.14", "P 1.22 -3.52 2.15", "P -2.52 -3.61 0.01", "P -0.97 -0.30 4.41", "P -0.97 -0.30 -4.41"]}, "in_the_perfect_crystal": {"nearest_atoms": "4 In at 2.75 Å", "ang_off_its_site": 0.0, "host_atoms_that_moved_over_0.3_bonds": 0, "Lowdin_charge_e": -0.02, "moment_added_to_the_cell_muB": 0.0, "relaxation_volume_from_the_cell's_pressure_ang3": 16.2, "atoms": ["Sb 0.00 0.00 0.00", "In -1.30 0.92 2.24", "In -1.30 0.92 -2.24", "In 0.00 -2.75 0.00", "In 2.60 0.92 0.00", "P 0.00 0.00 4.23", "P 0.00 0.00 -4.23", "P 3.67 0.00 2.12", "P 3.67 0.00 -2.12", "P 1.22 -3.46 2.12", "P 1.22 -3.46 -2.12", "P 2.44 3.46 0.00", "P -2.45 -3.46 0.00", "P -1.23 3.46 2.12", "P -1.23 3.46 -2.12", "P -3.68 0.00 -2.12", "P -3.68 0.00 2.12"]}}, "notes_on_the_results": {"doubts": ["Atoms over two bonds from the defect moved by up to 1.4 Å, so the core has shifted or been rebuilt, and the value holds for one defect in each 17 Å of line."]}, "run_times": ["r²SCAN relaxation of the host alone in the dipole's cell, with a search for lower electronic states, in our DFT code (576 atoms): 53 s on one H100.", "a search of a defect's sites and shapes, with the learned potential PET-MAD, 2 runs (576 atoms): 169 to 223 s each on 16 vCPUs (AMD EPYC, Intel Xeon).", "r²SCAN relaxation of the defect in the dipole's cell, with a search for lower electronic states, in our DFT code, 24 runs (576 atoms): 49 to 397 s each on one H100.", "relaxations with a learned potential, and not DFT, 7 runs (576 atoms): 2 to 7 s each on one shared H100.", "r²SCAN relaxation of the host after the guest has left, in the dipole's cell, with a search for lower electronic states, in our DFT code, 2 runs (576 atoms): 81 to 83 s each on one H100.", "HSE06 single point of the defect in the dipole's cell, with a search for lower electronic states, in our DFT code, 3 runs (576 atoms): 123 to 124 s each on one H100.", "HSE06 single point of the host alone in the dipole's cell, with a search for lower electronic states, in our DFT code (576 atoms): 114 s on one H100.", "r²SCAN relaxation of carriers that the clean core traps, in the dipole's cell, with a search for lower electronic states, in our DFT code (576 atoms): 54 s on one H100.", "HSE06 single point of carriers that the clean core traps, in the dipole's cell, with a search for lower electronic states, in our DFT code (576 atoms): 113 s on one H200.", "r²SCAN relaxation of carriers that the clean core traps, in the dipole's cell, with a search for lower electronic states, in our DFT code (576 atoms): 85 s on one H200.", "dielectric-dependent r²SCAN hybrid single point of the defect in the dipole's cell, with a search for lower electronic states, in our DFT code (576 atoms): 157 s on one H100.", "dielectric-dependent r²SCAN hybrid single point of the host alone in the dipole's cell, with a search for lower electronic states, in our DFT code (576 atoms): 139 s on one H200.", "r²SCAN relaxation of the host alone in the perfect supercell, with a search for lower electronic states, in our DFT code (576 atoms): 46 s on one H100.", "r²SCAN relaxation of the defect in the perfect supercell, with a search for lower electronic states, in our DFT code, 3 runs (576 atoms): 48 to 70 s each on one H100.", "HSE06 single point of the defect in the perfect supercell, with a search for lower electronic states, in our DFT code (576 atoms): 122 s on one H100.", "HSE06 single point of the host alone in the perfect supercell, with a search for lower electronic states, in our DFT code (576 atoms): 111 s on one H200.", "dielectric-dependent r²SCAN hybrid single point of the defect in the perfect supercell, with a search for lower electronic states, in our DFT code (576 atoms): 166 s on one H100.", "dielectric-dependent r²SCAN hybrid single point of the host alone in the perfect supercell, with a search for lower electronic states, in our DFT code (576 atoms): 148 s on one H200."]}